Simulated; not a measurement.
{"formula": "Na2HgSe2", "space_group": "I4/mmm", "property": "refractive index and optical absorption", "method": {"name": "r²SCAN+rVV10 by independent particles, moved to HSE06's gap, without excitons, local fields, phonons or spin–orbit coupling", "program": "dft", "known_error": "In our tests on 54 crystals with direct gaps over 1.2 eV, it missed the refractive index measured below the gap by 3% on average, while Abbe numbers were about a quarter too high, and absorption near the edge was often only half the measured."}, "notes": ["If p, d or f levels of Hg form a band edge, spin–orbit coupling mixes them, which can brighten a weak or forbidden transition, though not one that parity forbids, and can shrink the spread between polarisations.", "The onsets share the error of HSE06's gap. In our tests on 150 semiconductors to which it gave 1 to 4 eV, HSE06 missed the measured gap by 0.3 eV on average, and was up to about 1 eV too narrow in ionic ones.", "The remaining notes are on the crystal's structure and ground state.", "The gap in r²SCAN+rVV10 is typically 20 to 30% too narrow, by our tests.", "With spin–orbit coupling a gap in r²SCAN+rVV10 is usually too narrow, so it needn't be nearer the real one than the gap without."], "caution": "Some of these results are doubtful; see the notes after them.", "structure": {"cell": {"a": 4.204, "c": 16.246}, "sites": [["Na", "4e", 0, 0, 0.3345], ["Hg", "2a", 0, 0, 0], ["Se", "4e", 0, 0, 0.1494]], "relaxed_in": "r²SCAN+rVV10", "starting_structure": "a calculated one, made by putting other elements into a structure from the Materials Project or the Crystallography Open Database and relaxing it with the learned potential PET-OMat"}, "values": {"refractive_index_at_long_wavelengths": 2.14, "electronic_permittivity": 4.59, "refractive_index_at_589_nm": 2.3, "refractive_index_at_589_nm_by_polarisation": {"across c": 2.0, "along c": 2.79}, "birefringence_at_long_wavelengths": 0.667, "birefringence_at_589_nm": 0.79, "abbe_number": null, "onset_of_direct_absorption_at_1_per_μm_eV": 2.53, "onset_above_band_gap_eV": 0.56, "onset_of_direct_absorption_at_10_per_μm_eV": 3.9, "direct_absorption_at_589_nm_per_μm": 0, "efficiency_of_an_ideal_solar_cell_0.5_μm_thick_by_direct_absorption_percent": 9.5}, "ground_state": {"method": "r²SCAN+rVV10", "program": "dft", "energy_above_hull_meV_per_atom": 38, "magnetic_order": "none"}, "notes_on_the_results": {"notes": ["Every transition is moved up by 0.59 eV, which makes the least direct gap 2.36 eV, as in HSE06. The band gap in HSE06 is 1.97 eV, and without phonons nothing is absorbed between the two.", "The transition across r²SCAN+rVV10's least direct gap, at Γ, is forbidden or nearly so: its Kane energy 2|p|²/m is under 0.01 eV. The first transition at that point whose mean Kane energy is 1 eV or more lies 0.19 eV higher.", "Some polarisation reaches 1 per μm at 2.48 eV, and at 2.79 eV all of them do, a spread of 0.30 eV. By axis, it is first reached at 2.48 eV across c and 2.79 eV along c.", "Up to 9 eV, the mean ε₂, smoothed by 0.1 eV, has peaks of 7.0 at 5.6 eV and 6.2 at 7.0 eV.", "The mean index rises by 0.1872 from 656 to 486 nm, for an Abbe number of 6.9, which doesn't count, since the crystal absorbs at or near those wavelengths.", "Sunlight (AM1.5G) offers 15.3 mA/cm² above the band gap of 1.97 eV, of which a film 500 nm thick on a mirror, with no reflection at its front, absorbs 6.3 by direct transitions. With only the radiative loss of a perfect absorber with that gap, a film's efficiency would be 9.5%. With so indirect a gap a real film also absorbs with a phonon's help, as silicon does, and could be far more efficient.", "Spin–orbit coupling, which is left out, narrows the least direct gap by 0.12 eV, and may move the onsets by as much.", "The remaining notes are on the crystal's structure and ground state.", "The crystal lies 38 meV per atom above another structure of this formula, one built by analogy with a form of Na₂HgS₂, in space group Pbca."]}, "run_times": {"this_property": ["HSE06 single point with band energies, 2 runs (5 atoms, 147 k-points): 13 s (bands at 1 k-point) and 16 s (bands at 4 k-points) on 16 vCPUs (AMD EPYC).", "r²SCAN+rVV10 single point with independent-particle optics (5 atoms, 147 k-points, 62 bands, k·p interpolation between the k-points): 36 s on 4 vCPUs (Intel Xeon).", "r²SCAN+rVV10 single point with independent-particle optics (5 atoms, 147 k-points, 1 k-point for the optics, 10 empty bands): 11 s on 4 vCPUs (AMD EPYC).", "Together these used 11 vCPU-minutes."]}}